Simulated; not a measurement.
{"formula": "Zr3RhGa3Ge2", "space_group": "P-62m", "property": "Bader charges", "method": {"name": "r²SCAN, with Bader's analysis of the density", "program": "our DFT code", "known_error": "In our tests on over 100 crystals, our DFT code's and VASP's mean charges of an element differed by 0.01 e in the median, and by about 0.3 e at most, in perchlorates, where our DFT code's match a calculation with all the electrons."}, "notes": ["A Bader charge is not an oxidation state: in a salt it's usually smaller, and in an alloy it also counts how the atoms share the space.", "Our own script averages the atoms' charges, and gives any maximum of the density on a bond between two like atoms of a non-metal or metalloid to those atoms.", "Electrons between the atoms, as in an electride, count as an atom's unless the density has a maximum there."], "caution": "The crystal's structure or ground state is in some doubt; see the notes after the results.", "values": {"mean_charges_e": {"Zr": 1.43, "Rh": -1.3, "Ga": -0.04, "Ge": -1.43}, "mean_basin_volumes_Å3": {"Zr": 15.1, "Rh": 19.8, "Ga": 15.5, "Ge": 21.7}}, "structure": {"cell": {"a": 6.708, "c": 3.978}, "sites": [["Zr", "3f", 0.4203, 0, 0], ["Rh", "1a", 0, 0, 0], ["Ga", "3g", 0.7613, 0, 0.5], ["Ge", "2d", "1/3", "2/3", 0.5]], "relaxed_in": "r²SCAN", "starting_structure": "a calculated one from the Alexandria database"}, "ground_state": {"method": "r²SCAN", "program": "our DFT code", "energy_above_hull_meV_per_atom": 101, "magnetic_order": "ferromagnetic", "kind_of_order_is_decided_in_this_method": false}, "notes_on_the_results": {"notes": ["The remaining notes are on the crystal's structure and ground state.", "The magnetic order is undecided, since the lowest states are too close to rank with confidence. DFT often gives a metal weak moments that the real one lacks, so this one's may not be real."]}, "run_times": {"this_property": ["Our DFT code, r²SCAN single point with Bader charges (9 atoms, 832 k-points, spin-polarised): 2.1 min on 4 vCPUs (AMD EPYC)."]}}